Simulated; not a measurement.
{"formula": "SrMg3Ni", "space_group": "Pm-3m", "property": "optical response and colour of a metal", "method": {"name": "r²SCAN", "program": "dft", "known_error": "In our tests on 21 metals, its reflectance near 633 nm missed the measured one by 4 percentage points in the median, but by 19 to 28 in copper, TiN and AuAl₂, and in an earlier test by 38 in VN."}, "notes": ["The spectrum is that of independent particles, without local fields or spin–orbit coupling. The free electrons' damping isn't calculated, but taken as 0.1 eV. The transitions between bands are smeared by 0.1 eV, and their lifetimes, which would smooth peaks and dips, are left out.", "A reflectance is a flat surface's at normal incidence, and the colour is that of its mirror reflection in daylight. They and ε are means over polarisations. The film is free-standing and has that mean ε, and the sunlight is AM1.5G. The sphere is far smaller than the wavelength, and a value for a range is a mean over photon energy.", "The lowest plasmon is taken as the first energy at which ε₁ rises through zero with an ε₂ under 2, or under 5 if that zero is sharp. The strongest peak of energy loss can lie far higher. Over 8 eV ε₁ often grazes zero, so the plasmon can be many eV wide, and another zero could have counted. Its energy hasn't been tested against measurement."], "values": {"unscreened_plasma_energy_of_free_electrons_eV": 4.15, "lowest_plasmon_eV": 10.55, "interband_onset_eV": null, "reflectance_percent": {"450 nm": 64, "550 nm": 59, "633 nm": 55, "650 nm": 53}, "permittivity_at_633_nm": {"ε1": 3.4, "ε2": 25}, "interband_ε2": {"0.5 eV": 57, "0.75 eV": 15, "1 eV": 6.0, "1.25 eV": 8.6, "1.5 eV": 18, "2 eV": 25, "3 eV": 7.8, "5 eV": 3.5}, "colour_CIELAB": {"L*": 82, "a*": -1, "b*": -3, "C*": 3}, "sunlight_absorbed_by_an_opaque_piece_percent": 43, "daylight_through_a_10_nm_film_percent": 21, "absorption_of_a_small_sphere_in_water_um2_per_um3": {"400 to 700 nm": 17, "700 to 1350 nm": 8.5}, "mean_interband_ε2_from_800_to_2500_nm": 18}, "structure": {"cell": {"a": 4.981}, "sites": [["Sr", "1a", 0, 0, 0], ["Mg", "3c", 0, 0.5, 0.5], ["Ni", "1b", 0.5, 0.5, 0.5]], "relaxed_in": "r²SCAN", "starting_structure": "a calculated one from the Alexandria database"}, "ground_state": {"method": "r²SCAN", "program": "dft", "energy_above_hull_meV_per_atom": 82, "magnetic_order": "none"}, "notes_on_the_results": {"notes": ["The mean ε₁ first rises through zero at 1.15 eV, but with an ε₂ of 7.5 that is too damped to count as a plasmon. The lowest zero that is sharp, or has little loss, is the plasmon at 10.55 eV.", "Up to 8 eV, the mean ε₂ of the transitions between bands has local peaks of 61 at 0.5 eV and 25 at 2.0 eV. It is already over 1 at 0.3 eV, the lowest energy that is looked at, so no onset is given. A clear window, in which it stays under 1 just above the plasmon, is looked for only where the plasmon lies under 5 eV.", "Between 0.5 and 5 eV, a small sphere of it in water absorbs with its most prominent peak at 1.09 eV, where its cross-section for each volume is 16 μm² per μm³ and ε is −3.5 + 7.2i. By 5 eV that cross-section has risen further, to 134. The sphere's plasmon needs ε₁ near −3.5 and a small ε₂."]}, "run_times": {"this_property": ["r²SCAN single point with independent-particle optics (5 atoms, 500 k-points, 75 bands, k·p interpolation between the k-points): 23 s on 4 vCPUs (AMD EPYC)."]}}